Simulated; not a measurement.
{"material": "amorphous Si₃N₄", "defect": "Rh in place of Si", "method": "These results are calculated by density functional theory, in the hybrid HSE06 unless a key names another functional. The film is modelled by 6 periodic cells, with no surface, which were chosen from 32 for a low energy, a wide gap and few dangling bonds. First learned NEP potentials quenched them from the melt at about 20 K/ps and a chosen density, with springs against gas molecules, and the learned PET-MAD-S 1.6 annealed those. r²SCAN then aged each by keeping whichever of over 100 local disturbances lowered it, and r²SCAN+rVV10 relaxed it to zero stress. Plain r²SCAN then relaxed its atoms once more. Each site is a random Si atom of a cell. The film only relaxes about the defect, and isn't melted or annealed with it, so an impurity that was there during growth may be bonded otherwise. Our plane-wave PAW DFT code relaxed each charge at fixed volume and spin, first in r²SCAN (500 eV) from distorted starts and from the neighbouring charges' structures, and then in HSE06 (450 eV) from the best of those, at Γ. Spin–orbit coupling and zero-point motion are left out. Charged cells have Kumagai and Oba's correction, and vertical levels that of Gake et al., both in our own code, with the film's dielectric constants from perturbation theory in r²SCAN, at Γ in one to three of its cells.", "known_error": "In our tests, mostly on vacancies, H and main-group guests in oxides and nitrides, a site's thermodynamic level in HSE06 moved by 0.05 eV in VASP at the same structures (root mean square), by 0.2 in a cell four times as large, and by 0.2 with 60% more starts, which moved a mean of six sites by 0.1. Most hardly moved, and a few by 1 eV or more. Those starts moved HSE06's vertical levels by 0.4 eV, and formation energies in both HSE06 and r²SCAN by 0.2, apart from two sites in Si₃N₄. Where we compared them, HSE06's gaps of such cells lay from about 1.5 eV under measured ones (SiO₂ and AlN) to about 1 over (Nb₂O₅), so whether a level near an edge is in a real film's gap isn't settled.", "check_against_measurements": "We found no measured level of an identified defect in an amorphous nitride. In HSE06, eleven vertical levels in amorphous oxides were 0.9 eV from measured absorption, photoemission and detrapping energies (root mean square), which misses our bar of 0.6, though an absorption also has the attraction that these leave out. The error in a change was 1.2 eV, against 2.1 for predicting none. HSE06's thermodynamic levels in two silicate glasses failed against redox potentials in melts: under 80% of pairs were in order, and changes were worse than predicting none. A melt compensates each charge and these cells don't, and the errors follow the defect's charge, by about 1 eV for each unit.", "definitions": "A level is the Fermi level at which two relaxed charges are equal in energy, whatever barrier lies between them. A vertical level keeps the atoms of its first charge, and has no attraction between electron and hole. Each method's edges are its own highest filled and lowest empty levels of the same cell with nothing added. They can be tail states, and they and the film's own traps can lie on the miscoordinated atoms that a fast quench leaves. U is the level at which a charge gains an electron less that at which it loses one. It is given only at sites where every carrier is on or beside the defect, and the spin on the Rh changes in both steps with no bond between anions made or broken, so its mean needn't be the difference of the mean levels. A carrier counts as spread if under about half of it lies in a sphere of 15 atoms' volume. So small a cell can't hold a shallow, hydrogen-like state. A state with no unpaired electron is spin-restricted. Each method has its own state of each charge, which is the lowest that it found, except that one with a spread carrier has to be 0.7 eV lower to count, and one with a carrier trapped elsewhere 0.5 eV. Charges that weren't tried can be lower, as the film itself can trap further carriers. A bond is any contact within 0.45 Å of the covalent radii's sum that no third atom bridges at over 80°. Formation energies have the Fermi level at the method's own valence edge, and exchange atoms with fcc Rh and Si. They leave out what the glass itself gained, where undoing the defect shows a gain. If the Rh held all the change, its formal valence would be the charge plus 4. An atom's spin or share is that in its Voronoi cell.", "charges_tried": ["+1", "0", "−1", "−2", "−3"], "site": "4 of 6", "place_angstrom": [4.19, 7.75, 2.26], "bonds_of_the_Si_that_was_there_in_r2scan": "N at 1.74, N at 1.75, N at 1.77, N at 1.79 Å", "the_host_cells_atoms_by_number_of_bonds_in_r2scan": {"N": {"2": 3, "3": 56, "4": 5}, "Si": {"4": 46, "5": 2}}, "structure_before_relaxing_made_from_the_r2scan_host": {"lattice_angstrom": [[10.895, -0.11, -0.23], [-0.111, 10.593, 0.037], [-0.231, 0.037, 10.568]], "positions_angstrom": {"N1": [8.18, 4.23, 0.93], "N2": [6.52, 0.1, 9.46], "N3": [7.82, 9.2, 4.79], "N4": [3.16, 2.53, 0.58], "N5": [0.16, 4.86, 8.09], "N6": [5.73, 0.32, 6.84], "N7": [5.23, 3.56, 2.25], "N8": [5.9, 0.13, 4.06], "N9": [1.57, 10.33, 7.78], "N10": [7.11, 6.58, 0.59], "N11": [5.29, 4.15, 7.15], "N12": [2.09, 9.65, 10.44], "N13": [7.27, 9.54, 2.02], "N14": [4.32, 7.58, 6.56], "N15": [3.23, 3.65, 5.17], "N16": [2.48, 4.24, 2.72], "N17": [7.47, 2.34, 8.16], "N18": [1.25, 0.19, 2.22], "N19": [9.86, 2.35, 6.88], "N20": [9.54, 6.27, 9.98], "N21": [8.59, 1.46, 0.4], "N22": [4.88, 6.47, 9.06], "N23": [1.02, 7.09, 6.51], "N24": [9.58, 3.28, 4.01], "N25": [4.81, 5.26, 4.49], "N26": [6.9, 1.74, 2.34], "N27": [1.92, 1.7, 6.45], "N28": [6.91, 8.38, 7.76], "N29": [8.71, 10.39, 7.96], "N30": [4.51, 9.2, 8.72], "N31": [4.66, 8.19, 0.63], "N32": [4.71, 6.1, 1.79], "N33": [8.92, 7.16, 2.11], "N34": [7.29, 5.13, 8.63], "N35": [2.18, 9.92, 4.8], "N36": [9.76, 3.53, 9.56], "N37": [10.87, 2.75, 1.55], "N38": [7.17, 5.26, 3.31], "N39": [8.37, 8.78, 10.25], "N40": [5.85, 2.62, 10.38], "N41": [7.79, 4.11, 5.99], "N42": [1.22, 1.8, 4.05], "N43": [1.27, 2.48, 8.97], "N44": [5.33, 8.03, 3.6], "N45": [9.33, 7.93, 6.5], "N46": [3.6, 4.05, 9.38], "N47": [-0.28, 8.82, 8.97], "N48": [2.66, 8.55, 2.48], "N49": [1.31, 4.8, 0.21], "N50": [10.42, 10.21, 5.78], "N51": [2.99, 6.85, 4.39], "N52": [9.47, 0.51, 3.03], "N53": [5.72, 2.46, 4.88], "N54": [2.82, 5.52, 7.28], "N55": [0.02, 5.5, 2.73], "N56": [2.38, 7.81, 8.79], "N57": [3.78, 1.49, 3.0], "N58": [8.13, 1.24, 5.53], "N59": [3.88, 1.31, 8.79], "N60": [9.49, 5.95, 4.81], "N61": [0.95, 4.51, 5.32], "N62": [0.29, 7.95, 4.06], "N63": [0.25, 8.2, 1.18], "N64": [6.75, 6.78, 5.57], "Si65": [7.53, 9.54, 8.91], "Si66": [2.08, 3.61, 10.06], "Si67": [6.29, 0.96, 5.51], "Si68": [5.5, 5.11, 2.94], "Si69": [5.27, 7.87, 7.98], "Si70": [10.62, 7.15, 2.35], "Si71": [8.03, 5.71, 1.96], "Si72": [4.94, 7.01, 5.02], "Si73": [5.34, 6.65, 0.23], "Si74": [1.35, 0.1, 6.06], "Si75": [7.65, 8.09, 6.18], "Si76": [7.79, 5.53, 4.99], "Si77": [4.2, 5.05, 8.19], "Si78": [5.13, 0.16, 8.33], "Si79": [10.46, 7.28, 5.35], "Si80": [6.63, 3.06, 1.33], "Si81": [-0.21, 3.17, 8.38], "Si82": [4.85, 3.74, 5.55], "Si83": [8.1, 0.59, 1.91], "Si84": [1.75, 2.88, 5.28], "Si85": [2.38, 0.58, 3.5], "Si86": [2.02, 8.28, 4.08], "Si87": [7.11, 1.65, 9.69], "Si88": [3.44, 8.7, 9.91], "Si89": [10.62, 5.05, 9.49], "Si90": [6.99, 3.97, 7.55], "Si91": [8.9, 2.9, 5.45], "Si92": [9.89, 9.35, 7.28], "Si93": [9.53, 2.9, 0.5], "Si94": [7.93, 5.56, 10.0], "Si95": [7.91, 8.21, 1.15], "Si96": [9.12, -0.08, 4.68], "Si97": [0.98, 4.37, 1.87], "Si98": [1.35, 9.15, 8.96], "Si99": [2.68, 7.22, 7.19], "Si100": [3.54, 2.98, 2.14], "Si101": [11.0, 1.32, 2.58], "Si102": [2.93, 5.1, 4.26], "Si103": [5.48, 1.63, 3.37], "Si104": [6.51, 9.3, 3.63], "Si105": [1.56, 9.36, 1.39], "Si106": [1.18, 5.39, 6.84], "Si107": [2.27, 1.35, 8.1], "Si108": [10.42, 4.69, 4.07], "Si109": [8.53, 1.32, 7.27], "Si110": [9.9, 7.98, 10.1], "Si111": [4.21, 2.55, 9.93], "Rh112": [4.19, 7.75, 2.26]}}, "gap_in_hse06_ev": 4.14, "gap_in_r2scan_ev": 3.26, "levels": [{"charges": "+1/0", "above_valence_edge_in_hse06_ev": 0.33, "below_conduction_edge_in_hse06_ev": 3.8, "above_valence_edge_in_r2scan_ev": 0.01}, {"charges": "0/−1", "above_valence_edge_in_hse06_ev": 1.2, "below_conduction_edge_in_hse06_ev": 2.94, "above_valence_edge_in_r2scan_ev": 0.83}, {"charges": "−1/−2", "above_valence_edge_in_hse06_ev": 2.17, "below_conduction_edge_in_hse06_ev": 1.97, "above_valence_edge_in_r2scan_ev": 1.42}, {"charges": "−2/−3", "above_valence_edge_in_hse06_ev": 2.32, "below_conduction_edge_in_hse06_ev": 1.82, "above_valence_edge_in_r2scan_ev": 1.79}], "vertical_levels": [{"from_charge": "+1", "to_charge": "0", "above_valence_edge_in_hse06_ev": 1.08, "below_conduction_edge_in_hse06_ev": 3.06}, {"from_charge": "0", "to_charge": "−1", "above_valence_edge_in_hse06_ev": 2.19, "below_conduction_edge_in_hse06_ev": 1.94}, {"from_charge": "−1", "to_charge": "0", "above_valence_edge_in_hse06_ev": 0.3, "below_conduction_edge_in_hse06_ev": 3.84}, {"from_charge": "−1", "to_charge": "−2", "above_valence_edge_in_hse06_ev": 3.44, "below_conduction_edge_in_hse06_ev": 0.7}, {"from_charge": "−2", "to_charge": "−3", "above_valence_edge_in_hse06_ev": 2.66, "below_conduction_edge_in_hse06_ev": 1.48}, {"from_charge": "−3", "to_charge": "−2", "above_valence_edge_in_hse06_ev": 1.58, "below_conduction_edge_in_hse06_ev": 2.56}], "u_by_charge_in_hse06_ev": {"0": 0.87, "−1": 0.97, "−2": 0.15}, "states_in_hse06": [{"charge": "+1", "unpaired_electrons": 0, "carriers": "on or beside the defect", "lowest_of_the_charges_tried_at_fermi_levels": "below 0.33 eV", "formation_energy_in_r2scan_ev": 4.83, "correction_included_in_hse06_ev": 0.33, "bonds_of_the_added_Rh": "N at 1.85, N at 1.88, N at 1.92, N at 2.01, N at 2.20 Å", "other_minima": [{"uncorrected_energy_over_this_in_hse06_ev": -0.06, "unpaired_electrons": 2, "carriers": "some trapped elsewhere in the film"}, {"uncorrected_energy_over_this_in_hse06_ev": 0.71, "unpaired_electrons": 4, "carriers": "some trapped elsewhere in the film"}], "unpaired_electrons_tried_in_either_method": [0, 2, 4], "starts": {"HSE06": 9, "r²SCAN": 18}, "largest_force_ev_per_angstrom": 0.02, "relaxed_positions_of_atoms_that_moved_over_0.15_angstrom": {"N32": [4.75, 5.95, 1.7], "N48": [2.53, 8.64, 2.51], "Si72": [5.03, 6.95, 5.12], "Rh112": [4.08, 7.58, 2.47]}}, {"charge": "0", "unpaired_electrons": 1, "carriers": "on or beside the defect", "lowest_of_the_charges_tried_at_fermi_levels": "above 0.33 eV and below 1.20 eV", "formation_energy_in_r2scan_ev": 4.83, "bonds_of_the_added_Rh": "N at 1.93, N at 1.94, N at 2.00, N at 2.00, N at 2.19 Å", "atoms_with_most_spin": [{"atom": "Rh112", "spin": 0.55}, {"atom": "N48", "spin": 0.15, "from_the_added_atom_angstrom": 1.9, "bonds": "Si at 1.71, Si at 1.72, Rh at 1.93 Å"}, {"atom": "N44", "spin": 0.13, "from_the_added_atom_angstrom": 1.9, "bonds": "Si at 1.75, Si at 1.75, Rh at 1.94 Å"}], "other_minima": [{"uncorrected_energy_over_this_in_hse06_ev": 0.76, "unpaired_electrons": 3}], "unpaired_electrons_tried_in_either_method": [1, 3, 5], "starts": {"HSE06": 2, "r²SCAN": 24}, "largest_force_ev_per_angstrom": 0.04, "relaxed_positions_of_atoms_that_moved_over_0.15_angstrom": {"N7": [5.23, 3.44, 2.35], "N32": [4.86, 5.88, 1.68], "N44": [5.44, 7.92, 3.68], "N48": [2.53, 8.76, 2.54], "N51": [2.96, 6.89, 4.23], "Si72": [5.1, 6.95, 5.09], "Rh112": [4.02, 7.54, 2.43]}}, {"charge": "−1", "unpaired_electrons": 0, "carriers": "on or beside the defect", "lowest_of_the_charges_tried_at_fermi_levels": "above 1.20 eV and below 2.17 eV", "formation_energy_in_r2scan_ev": 5.66, "correction_included_in_hse06_ev": 0.06, "bonds_of_the_added_Rh": "N at 2.00, N at 2.02, N at 2.07, N at 2.07, N at 2.17 Å", "other_minima": [{"uncorrected_energy_over_this_in_hse06_ev": 0.47, "unpaired_electrons": 2}], "unpaired_electrons_tried_in_either_method": [0, 2, 4], "starts": {"HSE06": 2, "r²SCAN": 22}, "largest_force_ev_per_angstrom": 0.016, "relaxed_positions_of_atoms_that_moved_over_0.15_angstrom": {"N7": [5.22, 3.43, 2.38], "N18": [1.12, 0.31, 2.11], "N32": [4.89, 5.84, 1.63], "N44": [5.44, 7.92, 3.66], "N48": [2.6, 9.09, 2.64], "N51": [2.83, 6.88, 4.12], "Si72": [5.19, 6.97, 5.07], "Si85": [2.38, 0.35, 3.38], "Rh112": [3.93, 7.53, 2.37]}}, {"charge": "−2", "unpaired_electrons": 1, "carriers": "on or beside the defect", "lowest_of_the_charges_tried_at_fermi_levels": "above 2.17 eV and below 2.32 eV", "formation_energy_in_r2scan_ev": 7.08, "correction_included_in_hse06_ev": 0.21, "bonds_of_the_added_Rh": "N at 1.95, N at 1.97, N at 2.03, N at 2.30, Si at 2.49 Å", "atoms_with_most_spin": [{"atom": "Rh112", "spin": 0.62}, {"atom": "N51", "spin": 0.11, "from_the_added_atom_angstrom": 2.0, "bonds": "Si at 1.75, Si at 1.76, Rh at 2.03 Å"}, {"atom": "N31", "spin": 0.1, "from_the_added_atom_angstrom": 1.9, "bonds": "Si at 1.72, Si at 1.73, Rh at 1.95 Å"}], "other_minima": [{"uncorrected_energy_over_this_in_hse06_ev": 0.08, "unpaired_electrons": 1}, {"uncorrected_energy_over_this_in_hse06_ev": 0.67, "unpaired_electrons": 3}], "unpaired_electrons_tried_in_either_method": [1, 3], "starts": {"HSE06": 3, "r²SCAN": 19}, "largest_force_ev_per_angstrom": 0.009, "relaxed_positions_of_atoms_that_moved_over_0.15_angstrom": {"N1": [8.52, 4.47, 0.86], "N6": [5.63, 0.14, 6.86], "N7": [4.96, 3.39, 2.66], "N9": [1.18, 10.31, 7.82], "N10": [7.22, 6.73, 0.48], "N12": [2.2, 9.41, 10.47], "N18": [1.15, 0.26, 2.1], "N20": [9.63, 6.32, 9.86], "N22": [4.98, 6.31, 8.88], "N23": [1.15, 7.07, 6.37], "N26": [6.76, 1.87, 2.26], "N29": [8.86, 10.45, 7.99], "N30": [4.69, 8.99, 8.96], "N31": [4.41, 7.3, 0.61], "N32": [5.71, 4.85, 1.03], "N39": [8.48, 8.88, 10.3], "N40": [5.69, 2.49, 10.33], "N42": [1.04, 1.69, 4.21], "N44": [5.53, 7.89, 3.74], "N45": [9.55, 8.11, 6.51], "N46": [3.48, 3.91, 9.22], "N48": [2.63, 9.0, 2.59], "N50": [10.35, 10.4, 5.65], "N51": [2.82, 6.81, 4.04], "N53": [5.65, 2.37, 4.99], "N54": [2.9, 5.5, 7.14], "N56": [2.46, 7.79, 8.62], "N57": [3.7, 1.31, 2.99], "N59": [3.75, 1.09, 8.78], "N64": [7.01, 6.75, 5.71], "Si65": [7.67, 9.57, 8.91], "Si69": [5.41, 7.79, 7.98], "Si72": [5.37, 6.92, 5.16], "Si73": [5.59, 6.21, 0.01], "Si74": [1.16, 0.45, 5.55], "Si75": [7.87, 8.15, 6.23], "Si78": [5.13, 0.0, 8.39], "Si80": [6.09, 3.19, 1.3], "Si83": [7.99, 0.73, 1.89], "Si85": [2.53, 0.09, 3.22], "Si88": [3.48, 8.33, 9.95], "Si92": [10.25, 9.59, 7.31], "Si94": [8.09, 5.56, 10.0], "Si99": [2.8, 7.2, 7.07], "Si100": [3.38, 2.83, 2.23], "Si107": [2.11, 1.23, 8.07], "Si111": [4.09, 2.41, 9.84], "Rh112": [4.11, 7.24, 2.53]}}, {"charge": "−3", "unpaired_electrons": 2, "carriers": "on or beside the defect", "lowest_of_the_charges_tried_at_fermi_levels": "above 2.32 eV", "formation_energy_in_r2scan_ev": 8.88, "correction_included_in_hse06_ev": 0.89, "bonds_of_the_added_Rh": "N at 1.98, N at 2.07, N at 2.14, N at 2.29, Si at 2.42 Å", "atoms_with_most_spin": [{"atom": "Rh112", "spin": 1.41}, {"atom": "N44", "spin": 0.18, "from_the_added_atom_angstrom": 2.1, "bonds": "Si at 1.68, Si at 1.69, Rh at 2.14 Å"}, {"atom": "N51", "spin": 0.16, "from_the_added_atom_angstrom": 2.1, "bonds": "Si at 1.70, Si at 1.73, Rh at 2.07 Å"}, {"atom": "N31", "spin": 0.15, "from_the_added_atom_angstrom": 2.0, "bonds": "Si at 1.69, Si at 1.70, Rh at 1.98 Å"}], "unpaired_electrons_tried_in_either_method": [0, 2, 4], "starts": {"HSE06": 1, "r²SCAN": 25}, "largest_force_ev_per_angstrom": 0.039, "relaxed_positions_of_atoms_that_moved_over_0.15_angstrom": {"N1": [8.54, 4.48, 0.86], "N6": [5.62, 0.15, 6.86], "N7": [4.93, 3.39, 2.64], "N9": [1.17, 10.32, 7.83], "N10": [7.22, 6.74, 0.47], "N12": [2.2, 9.39, 10.47], "N16": [2.36, 4.11, 2.75], "N20": [9.63, 6.33, 9.86], "N22": [5.01, 6.31, 8.85], "N23": [1.13, 7.05, 6.38], "N24": [9.44, 3.37, 4.0], "N25": [4.9, 5.3, 4.6], "N26": [6.76, 1.89, 2.27], "N29": [8.86, 10.45, 7.99], "N30": [4.69, 8.99, 8.95], "N31": [4.37, 7.25, 0.56], "N32": [5.75, 4.84, 1.01], "N39": [8.48, 8.89, 10.3], "N40": [5.68, 2.47, 10.34], "N42": [1.03, 1.7, 4.21], "N44": [5.55, 7.95, 3.77], "N45": [9.56, 8.12, 6.52], "N46": [3.49, 3.92, 9.24], "N48": [2.64, 8.97, 2.6], "N50": [10.36, 10.43, 5.66], "N51": [2.73, 6.77, 4.08], "N53": [5.63, 2.39, 4.99], "N56": [2.45, 7.8, 8.6], "N57": [3.71, 1.3, 2.98], "N59": [3.74, 1.09, 8.78], "N61": [0.84, 4.39, 5.42], "N64": [7.02, 6.75, 5.73], "Si68": [5.42, 5.19, 2.8], "Si69": [5.41, 7.78, 7.97], "Si72": [5.39, 6.97, 5.14], "Si73": [5.58, 6.2, 0.0], "Si74": [1.17, 0.46, 5.54], "Si75": [7.87, 8.16, 6.23], "Si78": [5.12, -0.01, 8.39], "Si80": [6.08, 3.18, 1.3], "Si83": [7.99, 0.73, 1.9], "Si85": [2.55, 0.06, 3.22], "Si88": [3.47, 8.3, 9.94], "Si92": [10.26, 9.6, 7.31], "Si94": [8.09, 5.57, 10.01], "Si99": [2.8, 7.19, 7.05], "Si100": [3.36, 2.8, 2.22], "Si102": [3.09, 5.11, 4.09], "Si107": [2.11, 1.24, 8.06], "Si111": [4.08, 2.4, 9.84], "Rh112": [4.03, 7.15, 2.51]}}]}